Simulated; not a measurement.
{"formula": "PuPt2", "space_group": "Fd-3m", "property": "surface energy and work function", "of": {"face": "(1 1 1)", "termination": "half a plane of Pt, with Pu at 0.57 Å beneath it as cut"}, "method": {"name": "r²SCAN on a slab", "program": "dft", "known_error": "In our r²SCAN tests on four faces of Fe and Ni, work functions were 0.25 to 1.0 eV too low, and Fe's mean surface energy matched measurement; other magnets' are untested."}, "notes": ["The slab was started in the crystal's magnetic order, and no other was tried at the face.", "Its f electrons can settle in other orbitals than the crystal's, which isn't checked directly. In our tests that moved a metal's surface energy by about 0.1 J/m², and made an oxide's far too high.", "The surface stress is rough: in our test on one face of a metal, it went from 0.8 to 1.9 N/m with the mesh and the thickness.", "The moments are sizes, for each element's outermost atoms, however deep those lie. Each is within a sphere whose radius is about 0.4 of its atom's shortest bond, so a change in that bond at the face changes the value by that alone.", "The cut leaves half of one plane on each side, and a face that ends in a whole plane can have very different values.", "The cut breaks 35.0 Pu–Pt (3.19 to 3.21 Å), 11.7 Pt–Pt (2.72 Å) and 11.7 Pu–Pu (3.29 to 3.38 Å) bonds per nm², for the two new faces together.", "The slab is bare and stoichiometric. A learned potential (PET-OMat) chose its cut and starting positions, from which r²SCAN relaxed it. A reconstruction may have been missed, and no other thickness was tried.", "The values leave out spin–orbit coupling.", "The remaining notes are on the crystal's structure and ground state.", "A partly filled 5f shell has several states in r²SCAN, and a calculation can end in one that is up to 0.1 eV per atom above the lowest, with another gap and another ranking of the magnetic orders. In our tests, r²SCAN's volumes for metals with moments on plutonium ran from 6% too small to 10% too large.", "The ground state's moments on plutonium are the spins alone, without the orbital moments that spin–orbit coupling brings. The real moments on plutonium, and their order, may be quite different, and in many such metals they vanish.", "DFT can miss strong correlation in the 5f bands of plutonium, so the real states at the Fermi level may be quite different.", "r²SCAN can give a metal moments that are too large, or that the real one lacks, and can choose the wrong order."], "caution": "Some of these results are doubtful; see the notes after them.", "values": {"surface_energy_J_per_m2": 1.66, "work_function_eV": 3.29, "tensile_surface_stress_averaged_over_directions_N_per_m": 2.1, "outer_atoms_move_out_from_slab_middle_A": {"Pt": -0.05}, "moment_within_spheres_of_topmost_atoms_μB": {"Pu": 5.11}, "their_moment_within_spheres_in_the_crystal_μB": {"Pu": 5.04}}, "structure": {"origin_choice": 2, "cell": {"a": 7.703}, "sites": [["Pu", "8a", 0.125, 0.125, 0.125], ["Pt", "16d", 0.5, 0.5, 0.5]], "relaxed_in": "r²SCAN", "starting_structure": "a measured one from the Crystallography Open Database", "slab": {"atoms": 36, "thickness_A": 13.3, "surface_cell": {"a": 5.47, "b": 9.41, "gamma": 90.0}}}, "ground_state": {"method": "r²SCAN", "program": "dft", "energy_above_hull_meV_per_atom": 0, "magnetic_order": "ferromagnetic", "kind_of_order_is_decided_in_this_method": false}, "notes_on_the_results": {"notes": ["The final run lies 0.02 J/m² above the end of the relaxation, so it may be in another state of its spins or orbitals, in which the atoms weren't relaxed.", "The final run leaves forces of up to 0.13 eV/Å, so the moves are rough.", "Another cut of this face, which the learned potential puts about as low or lower, wasn't calculated to the end or failed a check.", "The remaining notes are on the crystal's structure and ground state.", "The magnetic order is undecided, since an order that lay near or below parallel spins in rougher runs has no final run on this structure.", "A distortion to a lower symmetry strains the crystal by up to 0.5% and shifts atoms by up to 0.03 Å, which is averaged out in the structure that is given."]}, "run_times": {"this_property": ["The learned potential PET-OMat, first guess at the structure, which DFT may not use (12 atoms): 11 s on 4 vCPUs (AMD EPYC).", "The learned potential PET-OMat, screening and relaxations of candidate slabs, 4 runs (at most 96 atoms): from 52 s (1 face) to 3.4 min (7 faces) on 16 vCPUs (AMD EPYC), summing to 6.9 min.", "r²SCAN relaxation in a fixed cell, with its SCF unconverged, 9 runs (spin-polarised, cell with vacuum): from 11 min (24 atoms, 49 k-points) to 4.7 h (60 atoms, 16 k-points) on 16 vCPUs, summing to 16 h.", "r²SCAN relaxation in a fixed cell, with its SCF unconverged (36 atoms, 28 k-points, spin-polarised, cell with vacuum): 76 s on one H100 GPU.", "r²SCAN relaxation in a fixed cell (60 atoms, 16 k-points, spin-polarised, cell with vacuum, 5 steps): 64 min on one H100 GPU.", "r²SCAN relaxation in a fixed cell, 2 runs (spin-polarised, cell with vacuum): 87 min (24 atoms, 49 k-points, 5 steps) and 4.0 h (36 atoms, 28 k-points, 4 steps) on 32 vCPUs (Intel Xeon).", "r²SCAN relaxation in a fixed cell (36 atoms, 28 k-points, spin-polarised, cell with vacuum, 5 steps): 50 min on 16 vCPUs (Intel Xeon).", "r²SCAN single point, with its SCF unconverged, 2 runs (60 atoms, 30 k-points, spin-polarised, cell with vacuum): 83 min to 5.2 h each on 32 vCPUs.", "r²SCAN single point, with its SCF unconverged, 2 runs (36 atoms, 60 k-points, spin-polarised, cell with vacuum): 36 to 94 min each on 16 vCPUs (Intel Xeon).", "r²SCAN single point, out of memory (60 atoms, 30 k-points, spin-polarised, cell with vacuum): 6 s on 32 vCPUs (Intel Xeon).", "r²SCAN relaxation in a fixed cell, out of memory, 3 runs (spin-polarised, cell with vacuum): from 3 s (48 atoms, 25 k-points) to 8 s (60 atoms, 16 k-points) on 32 vCPUs (Intel Xeon), summing to 18 s.", "r²SCAN relaxation in a fixed cell, unfinished (36 atoms, 28 k-points, spin-polarised, cell with vacuum): 5.0 h on 32 vCPUs (Intel Xeon).", "r²SCAN single point, 3 runs (spin-polarised, cell with vacuum): from 1.8 h (24 atoms, 100 k-points) to 2.4 h (36 atoms, 60 k-points) on 32 vCPUs, summing to 6.1 h.", "r²SCAN single point (12 atoms, 900 k-points, spin-polarised): 47 s on one H100 GPU.", "r²SCAN single point, 2 runs (spin-polarised): 5.4 min (12 atoms, 900 k-points) and 38 min (24 atoms, 100 k-points, cell with vacuum) on 16 vCPUs (Intel Xeon).", "Together these used 1050 vCPU-hours and 66 min of an H100.", "These runs were for 8 cuts of its faces together."]}}